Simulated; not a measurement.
{"formula": "LiUBr6", "space_group": "C2", "property": "effective masses", "method": {"name": "r²SCAN+rVV10 without spin–orbit coupling or phonons, as the bare bands' conductivity masses, averaged over each edge's carriers at 300 K", "program": "The DFT code and BoltzTraP2 26.3.1"}, "notes": ["A carrier's mass is the harmonic mean over directions.", "The distance to the next band is the least at one k-point, among the states within 0.1 eV of the edge.", "The moments are held in their order, which a real crystal may have lost at 300 K. Another order, even of nearly the same energy, can halve or double a heavy mass.", "Values are capped at 50 mₑ. A heavier mass is only rough, and the interpolation's noise can make it far too light.", "In reality an actinide's 5f bands are much changed by spin–orbit coupling and by correlation, which are left out, so the figures for any edge that is made of them are only a rough guide.", "The remaining notes are on the crystal's structure and ground state.", "A partly filled 5f shell has several states in r²SCAN, and a calculation can end in one that is up to 0.1 eV per atom above the lowest, with another gap and another ranking of the magnetic orders.", "The ground state's moments on uranium are the spins alone, without the orbital moments that spin–orbit coupling brings. The real moments on uranium, and their order, may be quite different, or they may vanish.", "r²SCAN puts the filled 5f levels of uranium too high and the empty ones too low, so the real gap may be much wider than r²SCAN's, as it was by 1.5 to 2 eV in our tests of three dioxides.", "With spin–orbit coupling a gap in r²SCAN+rVV10 is usually too narrow, so it needn't be nearer the real one than the gap without.", "r²SCAN+rVV10 can choose the wrong magnetic order, or give one to a crystal that really has none."], "caution": "Some of these results are doubtful; see the notes after them.", "values": {"electron_mass_mₑ": 31, "electron_masses_by_direction_mₑ": {"along b": 16, "along a": 31, "normal to the ab plane": "over 50"}, "electron_density_of_states_mass_mₑ": 18, "effective_density_of_conduction_states_at_300_K_per_cm3": 1.9e+21, "distance_to_the_next_conduction_band_of_its_spin_eV": 0.01, "hole_mass_mₑ": "over 50", "hole_masses_by_direction_mₑ": {"along b": "over 50", "along a": "over 50", "normal to the ab plane": "over 50"}, "hole_density_of_states_mass_mₑ": 27, "effective_density_of_valence_states_at_300_K_per_cm3": 3.4e+21, "distance_to_the_next_valence_band_of_its_spin_eV": 0.26}, "structure": {"cell": {"a": 6.77, "b": 11.609, "c": 6.723, "beta": 110.14}, "sites": [["Li", "2a", 0, 0, 0], ["U", "2b", 0, 0.1581, 0.5], ["Br", "4c", 0.2371, 0.993, 0.7551], ["Br", "4c", 0.2433, 0.319, 0.7506], ["Br", "4c", 0.2477, 0.1538, 0.2618]], "relaxed_in": "r²SCAN+rVV10", "starting_structure": "a calculated one, made by putting other elements into a structure from the Materials Project or the Crystallography Open Database and relaxing it with the learned potential PET-OMat"}, "ground_state": {"method": "r²SCAN+rVV10", "program": "dft", "energy_above_hull_meV_per_atom": 16, "magnetic_order": "antiferromagnetic"}, "notes_on_the_results": {"notes": ["Electrons: 16.5 mₑ along b, 30.7 along a and 320 normal to the ab plane, with a harmonic mean of 31.2. Their density-of-states mass, with all bands and valleys, is 17.7 mₑ. At the edge's own wavevector, the next band of its spin lies 0.04 eV higher. Among the states within 0.1 eV of the edge, that vertical distance falls to about 0.01 eV.", "Holes: 1500 mₑ along b, 1500 along a and 32000 normal to the ab plane, with a harmonic mean of 2200. Their density-of-states mass, with all bands and valleys, is 26.5 mₑ. At the edge's own wavevector, the next band of its spin lies 0.43 eV lower. Among the states within 0.1 eV of the edge, that vertical distance falls to about 0.26 eV.", "The gap of these bands, 1.59 eV, is well under HSE06's, 2.72, so their edges may be other states than the real ones, or have other shapes.", "The magnetic cell is twice as large as the crystal's primitive cell. That folds the bands, so the next band can be the same one, brought from another wavevector.", "The remaining notes are on the crystal's structure and ground state.", "The crystal's relaxation moved far from the starting structure.", "The crystal's strongest bonds, judged by their lengths, formed chains before its relaxation, and now form a three-dimensional network.", "The crystal lies 16 meV per atom above another structure of this formula, one built by analogy with a form of BaUI₆, in space group C2/c."], "on_the_method": {"known_error": "We have no test on magnets or on bands as narrow as its electrons' and holes', whose masses depend strongly on the functional, and whose real carriers often hop as small polarons."}}, "run_times": {"this_property": ["r²SCAN+rVV10 single point with band energies, 4 runs (16 atoms, 96 k-points, spin-polarised): from 35 s (bands at 34 k-points) to 4.6 min (bands at 320 k-points) on 16 vCPUs (Intel Xeon), summing to 8.6 min.", "BoltzTraP2, band interpolation and Boltzmann transport (16 atoms, 24 bands, 162 irreducible k-points): 5 s on 4 vCPUs (Intel Xeon).", "Together these used 2.3 vCPU-hours."]}}